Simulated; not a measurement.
{"formula": "TlYCrCl6", "space_group": "C2", "property": "magnetic ground state among collinear orders", "method": {"name": "r²SCAN+U+rVV10 (U = 1 eV on Cr)", "program": "dft", "known_error": "On oxides and halides with a U in our tests, it told rightly whether a magnet has a net moment or is an antiferromagnet in 158 of 184, missed measured ordered moments by 0.3 μB on average, and gave an order to 10 of 11 that really have none. Its competing phases and elements may have used any of our builds. Put on one zero, their energies agreed within 0.13 meV per atom in nine of ten, but about one magnetic run in fifty ended in another state."}, "notes": ["The moments are spins alone, and a site's is that within a sphere whose radius is about 0.4 of its atom's shortest bond.", "The values with spin–orbit coupling rest on a further run, with no atom moved and the spins started along c. All the others leave it out.", "In our tests on five chlorides and bromides, the gap in r²SCAN with a U was up to 1.5 eV too narrow."], "caution": "Some of these results are doubtful; see the notes after them.", "values": {"magnetic_order": "ferromagnetic", "kind_of_order_is_decided_in_this_method": false, "net_moment_μB_per_formula_unit": 4.0, "magnetisation_T": 0.18, "site_moments_μB": {"Cr": 3.46}, "with_spin_orbit": {"sizes_of_spin_moments_μB": {"Cr": 3.46}, "net_spin_moment_μB_per_formula_unit": 4.0}, "without_it_on_the_same_k_points": {"sizes_of_spin_moments_μB": {"Cr": 3.46}, "net_spin_moment_μB_per_formula_unit": 4.0}, "list_of_orders": [{"order": "parallel spins", "energy_meV_per_magnetic_atom": 0}, {"order": "spins opposed in none of the Cr–Cr pairs at 6.61 Å and all at 6.81 Å", "energy_meV_per_magnetic_atom": 0.0}, {"order": "spins opposed in half of the Cr–Cr pairs at 6.61 Å and none at 6.81 Å", "energy_meV_per_magnetic_atom": 0.2}, {"order": "spins opposed in all of the Cr–Cr pairs at 6.61 Å and none at 6.81 Å", "energy_meV_per_magnetic_atom": 0.4}]}, "structure": {"cell": {"a": 6.901, "b": 11.273, "c": 6.809, "beta": 93.08}, "sites": [["Tl", "2a", 0, 0, 0], ["Y", "2b", 0, 0.3317, 0.5], ["Cr", "2b", 0, 0.6718, 0.5], ["Cl", "4c", 0.1244, 0.5176, 0.716], ["Cl", "4c", 0.1773, 0.8191, 0.6965], ["Cl", "4c", 0.1878, 0.1922, 0.7442]], "relaxed_in": "r²SCAN+U+rVV10 (U = 1 eV on Cr)", "starting_structure": "a calculated one from the Alexandria database"}, "ground_state": {"method": "r²SCAN+U+rVV10", "program": "dft", "energy_above_hull_meV_per_atom": 43}, "notes_on_the_results": {"notes": ["By their coarse meshes of k-points, the list's energies can be several meV off.", "The lowest orders that were compared lie within 1 meV per magnetic atom of each other, so in this method the crystal would order only below about 10 K, if at all, unless other pairs of spins couple more strongly.", "The magnetic order is undecided, since the lowest states are too close to rank with confidence. One of them has opposed spins and no net moment, and the values are for another.", "This is the lowest state found from six collinear starts. The list's distances and energies, per Cr, are from rougher runs with fewer k-points, on the structure relaxed from parallel spins. With the full k-points, and relaxed only where that promised a gain, the best other state lies within 0.1 meV per Cr of it. The gap depends on the order: in r²SCAN+U+rVV10 and on the same k-points, another state, with opposed spins and no net moment, has a gap that is 0.09 eV wider. The list leaves out further states, from +0.4 up.", "The electrons with a U may settle in several states, and this is the lowest that a search found in this cell."]}}